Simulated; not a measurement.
{"formula": "C8H12O2S", "space_group": "P2_1", "property": "Bader charges", "method": {"name": "r²SCAN+rVV10, with Bader's analysis of the density", "program": "our DFT code", "known_error": "In our tests on over 100 crystals, our DFT code's and VASP's mean charges of an element differed by 0.01 e in the median, and by about 0.3 e at most, in perchlorates, where our DFT code's match a calculation with all the electrons."}, "notes": ["Sites are numbered by element in the order of the structure's list, and are given only where an element's atoms differ by 0.05 e or more.", "A Bader charge is not an oxidation state: in a salt it's usually smaller, and in an alloy it also counts how the atoms share the space.", "Our own script averages the atoms' charges, and gives any maximum of the density on a bond between two like atoms of a non-metal or metalloid to those atoms.", "The remaining notes are on the crystal's structure and ground state.", "In a crystal of molecules, the gap in r²SCAN+rVV10 was typically 35 to 45% narrower than by G₀W₀ in our tests."], "structure": {"cell": {"a": 5.954, "b": 8.765, "c": 7.728, "beta": 98.34}, "sites": [["C", "2a", 0.0356, 0, 0.4214], ["C", "2a", 0.1552, 0.1277, 0.3302], ["C", "2a", 0.2194, 0.8713, 0.4494], ["C", "2a", 0.2388, 0.8151, 0.2679], ["C", "2a", 0.3442, 0.9254, 0.1901], ["C", "2a", 0.3358, 0.4357, 0.0347], ["C", "2a", 0.3924, 0.0578, 0.3164], ["C", "2a", 0.4355, 0.9691, 0.4895], ["H", "2a", -0.0033, 0.0366, 0.549], ["H", "2a", 0.0647, 0.1604, 0.2032], ["H", "2a", 0.1212, 0.4604, 0.6564], ["H", "2a", 0.1578, 0.7145, 0.2058], ["H", "2a", 0.1759, 0.23, 0.4116], ["H", "2a", 0.19, 0.7859, 0.5455], ["H", "2a", 0.2644, 0.3312, 0.9733], ["H", "2a", 0.2663, 0.5384, 0.9676], ["H", "2a", 0.3114, 0.4387, 0.1719], ["H", "2a", 0.4095, 0.4011, 0.497], ["H", "2a", 0.4331, 0.043, 0.6031], ["H", "2a", 0.4803, 0.6393, 0.7126], ["O", "2a", 0.2712, 0.0757, 0.8983], ["O", "2a", 0.2772, 0.7928, 0.8864], ["S", "2a", 0.3679, 0.9326, 0.9689]], "relaxed_in": "r²SCAN+rVV10", "starting_structure": "a measured one from the Crystallography Open Database"}, "values": {"mean_charges_e": {"C": -0.06, "H": 0.05, "O": -1.39, "S": 2.64}, "charges_of_unlike_sites_e": {"C1": -0.01, "C2": -0.01, "C3": 0.03, "C4": -0.05, "C5": -0.26, "C6": -0.23, "C7": 0.03, "C8": 0.0, "H1": 0.02, "H2": 0.05, "H3": 0.0, "H4": 0.1, "H5": 0.0, "H6": 0.05, "H7": 0.12, "H8": 0.11, "H9": 0.08, "H10": 0.0, "H11": 0.03, "H12": 0.06}, "mean_basin_volumes_Å3": {"C": 9.5, "H": 6.4, "O": 18.8, "S": 6.9}}, "ground_state": {"method": "r²SCAN+rVV10", "program": "our DFT code", "energy_above_hull_meV_per_atom": 187, "magnetic_order": "none"}, "notes_on_the_results": {"notes": ["The remaining notes are on the crystal's structure and ground state.", "Its volume ends 5% smaller than in the measured structure from which it began. The calculation leaves out thermal and zero-point expansion."]}, "run_times": {"this_property": ["Our DFT code, r²SCAN+rVV10 single point with Bader charges (46 atoms, 112 k-points): 26 s on 16 vCPUs (AMD EPYC)."]}}